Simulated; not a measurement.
{"formula": "CuP2O6", "space_group": "C2/c", "property": "Bader charges", "method": {"name": "r²SCAN+U (U = 3 eV on Cu), with Bader's analysis of the density", "program": "our DFT code", "known_error": "In our tests on over 100 crystals, our DFT code's and VASP's mean charges of an element differed by 0.01 e in the median, and by about 0.3 e at most, in perchlorates, where our DFT code's match a calculation with all the electrons."}, "notes": ["Sites are numbered by element in the order of the structure's list, and are given only where an element's atoms differ by 0.05 e or more.", "A Bader charge is not an oxidation state: in a salt it's usually smaller, and in an alloy it also counts how the atoms share the space.", "Our own script averages the atoms' charges, and gives any maximum of the density on a bond between two like atoms of a non-metal or metalloid to those atoms.", "The remaining notes are on the crystal's structure and ground state.", "A crystal with this formula and space group has been made, but this one began from another, predicted structure, and needn't have the same arrangement of atoms.", "In our tests on ten oxides and oxychlorides of divalent Cu, the gap in r²SCAN with a U missed measured ones by 0.4 eV on average, and was from 1.0 too narrow to 0.4 too wide.", "r²SCAN+U can choose the wrong magnetic order, or give one to a crystal that really has none."], "values": {"mean_charges_e": {"Cu": 1.41, "P": 3.89, "O": -1.53}, "charges_of_unlike_sites_e": {"O1": -1.48, "O2": -1.52, "O3": -1.6}, "mean_basin_volumes_Å3": {"Cu": 8.9, "P": 2.8, "O": 14.5}}, "structure": {"cell": {"a": 9.913, "b": 8.856, "c": 4.957, "beta": 110.64}, "sites": [["Cu", "4e", 0, 0.1107, 0.25], ["P", "8f", 0.2143, 0.407, 0.2423], ["O", "8f", 0.1231, 0.08, 0.6462], ["O", "8f", 0.1483, 0.2556, 0.1827], ["O", "8f", 0.1527, 0.4928, 0.4584]], "relaxed_in": "r²SCAN+U (U = 3 eV on Cu)", "starting_structure": "a calculated one from the Materials Project"}, "ground_state": {"method": "r²SCAN+U", "program": "our DFT code", "energy_above_hull_meV_per_atom": 10, "magnetic_order": "antiferromagnetic"}, "notes_on_the_results": {"notes": ["The remaining notes are on the crystal's structure and ground state.", "The crystal lies 10 meV per atom above another structure of this formula, a measured one (COD 1007060) in space group C2/c too but with its atoms arranged differently."]}, "run_times": {"this_property": ["Our DFT code, r²SCAN+U single point with Bader charges (18 atoms, 196 k-points, spin-polarised): 58 s on 16 vCPUs (AMD EPYC)."]}}